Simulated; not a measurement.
{"formula": "MnPd2Au2", "space_group": "C2/m", "property": "electric field gradients and quadrupole couplings", "method": {"name": "r²SCAN", "program": "our DFT code", "known_error": "These runs use our DFT code's usual PAW data, as the ground state did."}, "notes": ["The gradients are for atoms at rest. Vzz is the tensor's principal value of largest size. A coupling is the size of eQVzz/h, for the isotope's tabulated quadrupole moment Q (Stone, IAEA, INDC(NDS)-0833, 2021). A site's number counts its element's sites in the structure's order.", "Spin–orbit coupling is left out, which can move the gradients at and beside Au. In our tests it moved some heavy elements' by next to nothing, and Bi's in Bi₂Se₃ by over half.", "The gradients are those of the magnetic state, whose order, uneven filling of the orbitals or slight distortion can give a site a gradient or an asymmetry that the structure's symmetry forbids. Where it makes a site's atoms differ, the largest is given. An NQR line leaves out the hyperfine field of that order, which would split it.", "The remaining notes are on the crystal's structure and ground state.", "r²SCAN can give a metal moments that are too large, or that the real one lacks, and can choose the wrong order."], "caution": "Some of these results are doubtful; see the notes after them.", "structure": {"cell": {"a": 8.941, "b": 3.967, "c": 8.992, "beta": 90.35}, "sites": [["Mn", "4i", 0.2456, 0, 0.2449], ["Pd", "4i", 0.3498, 0, 0.9482], ["Pd", "4i", 0.4503, 0, 0.6527], ["Au", "4i", 0.0532, 0, 0.8506], ["Au", "4i", 0.1508, 0, 0.5503]], "relaxed_in": "r²SCAN", "starting_structure": "a calculated one from the Alexandria database"}, "values": {"sites": {"Mn": {"Vzz_1e21_V_per_m2": -0.51, "asymmetry": 0.22, "isotope": "55Mn", "quadrupole_coupling_size_MHz": 4.08, "highest_NQR_line_MHz": 1.21}, "Pd1": {"Vzz_1e21_V_per_m2": -2.62, "asymmetry": 0.84, "isotope": "105Pd", "quadrupole_coupling_size_MHz": 41.8, "highest_NQR_line_MHz": 11.3}, "Pd2": {"Vzz_1e21_V_per_m2": -2.29, "asymmetry": 0.91, "isotope": "105Pd", "quadrupole_coupling_size_MHz": 36.5, "highest_NQR_line_MHz": 9.79}, "Au1": {"Vzz_1e21_V_per_m2": 2.79, "asymmetry": 0.74, "Vzz_axis": "at 48° to its shortest bond (to Pd)", "isotope": "197Au", "quadrupole_coupling_size_MHz": 36.9, "highest_NQR_line_MHz": 20.1}, "Au2": {"Vzz_1e21_V_per_m2": 4.36, "asymmetry": 0.79, "Vzz_axis": "at 77° to its shortest bond (to Au)", "isotope": "197Au", "quadrupole_coupling_size_MHz": 57.6, "highest_NQR_line_MHz": 31.6}}}, "ground_state": {"method": "r²SCAN", "program": "our DFT code", "energy_above_hull_meV_per_atom": 30, "magnetic_order": "antiferromagnetic"}, "notes_on_the_results": {"notes": ["By Löwdin's projections in our DFT code, Au1's d orbitals hold 9.72 electrons, and dxy + dx²−y² − (dxz + dyz)/2 − dz² is +0.01, with z along the axis of Vzz; Au2's d orbitals hold 9.74 electrons, and dxy + dx²−y² − (dxz + dyz)/2 − dz² is +0.01, with z along the axis of Vzz. These counts move charge from anions to cations, so they compare only between sites with like neighbours, and to about 0.03 electron. A positive imbalance makes Vzz more positive, but uneven p orbitals, which aren't counted, often outweigh it.", "The gradient at Pd1 and Pd2 is what is left of large parts that cancel. In our repeats of gradients over 0.3 × 10²¹ V/m² that passed our other checks, our DFT code's and VASP's sizes differed by over a quarter at 3 of 36 sites of Pd.", "The gradient at Au1 and Au2 is less sure than the known error says. Those of linear gold(I) were 11 to 38% too small, and those of square-planar gold(III) up to 1.9 mm/s off, most of all where the measured one is near zero.", "At Mn, Pd1 and Pd2, a coarser mesh of k-points may change the gradient by up to a quarter, or by 0.04 × 10²¹ V/m² where it is small.", "Where the asymmetry is near 1, Vzz's sign and axis say little."]}, "run_times": {"this_property": ["Our DFT code, r²SCAN single point with electric field gradients (20 atoms, 550 k-points, spin-polarised): 96 s on 16 vCPUs (Intel Xeon).", "Our DFT code, r²SCAN single point with electric field gradients on a coarser k-mesh as a check (20 atoms, 288 k-points, spin-polarised): 2.1 min on 16 vCPUs (Intel Xeon).", "Our DFT code, r²SCAN single point (20 atoms, 320 k-points, spin-polarised): 1.7 min on 16 vCPUs (AMD EPYC).", "Together these used 87 vCPU-minutes."]}}